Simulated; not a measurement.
{"title": "The residual resistivity of Co2Si (space group Pnma) with vacancies on sites of Co, 6.2 for each 100 of all its sites, which is 9% of its Co sites", "composition, at.%": {"Co": 64.4, "Si": 35.6}, "the perfect crystal": "Co2Si (space group Pnma), Pnma (62)", "series": ["The residual resistivity of Co2Si (space group Pnma) with vacancies on sites of Co", "The residual resistivity of Co2Si (space group Pnma) with defects, about 6 for each 100 of all the crystal's sites", "The residual resistivity of silicides with vacancies on sites of the other element, about 6 for each 100 of all the crystal's sites"], "method": "The Kubo–Greenwood formula, summed by our own script on the levels and velocities of plane-wave PAW DFT in VASP 6.6.1, in PBEsol, r²SCAN and LDA, all on structures that PBEsol relaxed at 400 eV on 2×2×2 k-points. Each method has one self-consistent run on each cell, on 8 other inequivalent k-points, at 400 eV, with a Gaussian smearing of 0.1 eV and the PBE PAW datasets Si and Co. The moments are collinear and began parallel, but were free to turn over, and no other magnetic order was tried. Each spin's resistivity is fitted alone, and the two are combined in parallel, as if no spin flipped. PBEsol comes first, since r²SCAN tends to overestimate metals' moments. Since weak moments are easily lost, each run's charge first settled without spin, and moments of 0.8 μB on each Co then had 20 steps of plain mixing, before Pulay's. The atoms' relaxation lacked that care, and may have had smaller moments or none. A periodic cell conducts perfectly by itself, so each one's conductivity, as a mean over directions, was summed with an added scattering rate η of 0.1 to 0.5 eV (a Lorentzian's half width), and fitted to 1/(ρ + aη) + cη. The result is the cells' mean ρ, and the extrapolation is our own. The atoms are at rest, so it leaves out phonons, as well as grain boundaries, surfaces, spin–orbit coupling and localisation beyond the cell.", "structures found by": "Three supercells of different shapes each had 128 Co and 64 Si sites. In each, 12 random Co atoms were taken out. Each cell was shaken and relaxed on the learned potential PET-MAD, and PBEsol then relaxed its atoms and its cell. The disorder is frozen in, and wasn't annealed. We didn't calculate whether the crystal would hold so much, or would hold it in this form, so a real film may instead have other defects, clusters or a second phase.", "our tests": "We compared about 680 of our results with about 3 defects for each 100 sites, in PBEsol, with the dilute limit by another method and program, which they needn't match exactly. In hosts with ample carriers, about 530 defects with no spin gave a median of 0.99 times that limit, with four fifths between 0.78 and 1.22 times, and all between 0.3 and 2.5. Another 70 weak scatterers, whose limit is under 5 µΩ·cm, gave 0.8 to 2.3 times, and 34 that were run with spin 0.2 to 1.9. In semimetals and other hosts with few carriers, 46 gave 0.1 to 3.3 times. That leaves out the cases that we call unresolved and ten whose guests lay in another place, and no larger amount was compared. The functionals share these errors, so their spread is no bound on them.", "lab check": "This method narrowly passed its lab check on crystals. r²SCAN (or PBEsol, for three with moments) was off by a factor of 1.32 on average, where our limit for passing is 1.35, against the measured residual resistivities of 21 crystals with 2 to 26% of vacancies or solutes. It gave 0.6 to 1.3 times the measured value, but 3.5 times for one nitride whose perfect crystal is unstable. It put in the right order all ten pairs that differ only in amount, and whose measured values differ by over 20%. None had interstitials or exchanged atoms, and none was of NiAl, TiN, Ru, Mo, Rh or Ir.", "doubts": ["Its moments began parallel, and its electrons' spins never flip. Unaligned moments or spin–orbit coupling could raise the value. r²SCAN tends to overestimate metals' moments.", "Some of these results are doubtful; see the notes after them."], "results": {"PBEsol": {"the same for each spin alone, along the starting moments and against them, as a mean over the cells with spin, µΩ·cm": [260, 310], "the same for the perfect crystal, which should give zero, µΩ·cm": 43.2, "the perfect crystal's states there": 0.84}, "LDA": {"the same for each spin alone, along the starting moments and against them, as a mean over the cells with spin, µΩ·cm": [260, 270], "the same for the perfect crystal, which should give zero, µΩ·cm": 52.5, "the perfect crystal's states there": 0.99}}, "the methods' range, as % of their mean": 22, "the resistivity over the number of defects for each 100 of all the sites, µΩ·cm": {"PBEsol": 23, "LDA": 21}, "the relaxed cells, in PBEsol": {"density, g/cm³": 7.47, "the perfect crystal's density, g/cm³": 7.9, "swelling over the perfect crystal with as many sites, % by volume (unsure by 0.5 points or more)": -2.2, "the largest principal strain of any cell against the perfect crystal, at equal volumes, % (unsure by up to 2 points)": 1.0, "shortest and typical distance from an atom of the first element to the nearest of the second, Å": {"Si–Si": [2.68, 2.96], "Si–Co": [2.19, 2.25], "Co–Co": [2.38, 2.43]}}, "the first cell": {"vectors, Å": [[-9.572, -3.655, -6.928], [-9.491, 3.672, 6.806], [-0.054, 10.988, -6.866]]}, "notes_on_the_results": {"doubts": ["In PBEsol, r²SCAN and LDA the value may be too high, since it would fall by over 15% if each spin's were taken less the perfect crystal's, which should be zero.", "The perfect crystal should give zero, but gives 43 µΩ·cm in PBEsol, 22 µΩ·cm in r²SCAN and 52 µΩ·cm in LDA, as the fit can take low transitions between a crystal's own bands for scattering. So the method may not resolve this value, which could be much too high.", "The perfect crystal has few or slow carriers, which so few k-points sample poorly, so with few or weak defects the value may be off severalfold.", "Any ferromagnetism of this crystal is weak, depends on the functional, and may not be the real crystal's."]}, "run_times": ["relaxations with the learned potential PET-MAD, and not DFT, 4 runs (180 to 192 atoms): 23 to 36 s each on 4 vCPUs (Intel Xeon).", "PBEsol test for moments, in VASP, 4 runs (180 to 192 atoms): 1,973 to 2,454 s each on 32 vCPUs (AMD EPYC).", "PBEsol relaxation, in VASP, 5 runs (180 to 192 atoms): 2,010 to 6,445 s each on 32 vCPUs (AMD EPYC, Intel Xeon).", "r²SCAN single point with optical matrix elements, in VASP, 6 runs (180 to 192 atoms): 5,843 to 13,492 s each on 32 vCPUs (AMD EPYC, Intel Xeon).", "PBEsol single point with optical matrix elements, in VASP, 6 runs (180 to 192 atoms): 3,852 to 7,414 s each on 32 vCPUs (AMD EPYC, Intel Xeon).", "LDA single point with optical matrix elements, in VASP, 6 runs (180 to 192 atoms): 3,447 to 7,324 s each on 32 vCPUs (AMD EPYC, Intel Xeon)."]}